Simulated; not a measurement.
{"material": "amorphous TiO₂ on GaN", "family": "amorphous insulators on GaN and silicon carbide", "design": {"channel": "GaN", "host": "Ti", "guest": null, "share": 0.4, "nitrogen": 0}, "what": "one cell of amorphous TiO₂", "formula": "Ti35O70", "method": "Quenched from the melt with the learned potential PET-MAD, which also gave the vibrations, and relaxed with its cell in r²SCAN (our DFT code). The gap with vibrations is from one snapshot, so its difference from the gap at rest is noisy. A gap is at Γ. It passes over one filled level for every 20 anions, and up to as many empty ones that are spread over fewer than ten atoms. Our DFT code is version 0.2.0, and VASP is version 6.6.1, in our patched build r10. PET-MAD gives forces in two ways, as the gradient of its energy and by a quicker direct prediction, which needn't agree with it. This cell was quenched with the gradient, and the glasses in the method's own check against measurements with the direct forces. The optical permittivity is from r²SCAN in VASP.", "check_against_measurements": {"summary": "Barriers for holes were compared with 18 photoemission values from three groups, mostly of simple oxides on GaN. A change of insulator within one group's values was 0.63 eV off, against 1.03 eV for predicting no change, but among the metal oxides alone it was hardly better than predicting no change. Barriers for electrons failed the same check (1.6 eV off, no better than no change), and oxynitrides, the interface's own dipole and the other properties are unchecked.", "properties": {"barrier for holes": {"bar": "missed, with an error in a change of 0.63 eV, where 0.5 was allowed and predicting no change gives 1.03", "least_change_taken_as_resolved": "0.65 eV"}}, "failed": {"barrier for electrons": "an error in a change of 1.63 eV, against a bar of 0.50 and 1.60 for predicting no change"}}, "known_limit": "Against 12 measured cases on GaN and SiC, ten of this method's conduction edges were within about 0.8 eV, as often high as low. MgO's was about 3 eV too low, and that of an oxide of Al and Ti 1.5 eV too high. So a change in the barrier for electrons between insulators was no better than predicting none.", "caveats": ["By our own rule, a cell is partly crystallised if its cations' strongest Bragg peak is over half a perfect crystal's. Glassy ones have 0.15 to 0.4 of it, and some lie between.", "The hybrid's gaps of these glasses can miss those of real films by about 2 eV either way. Silica's is 9.9 eV against a measured 8.9 (Afanas'ev and Stesmans, 2000), and MgO's barriers on GaN are 2.3 eV for holes and 0.1 for electrons, against a measured 1.2 and 2.8 (Supardan and colleagues, 2019)."], "quench_ps": 14.4, "partly_crystallised": false, "density_g_cm3": 3.216, "optical_permittivity_zz": 4.558, "gap_ev": {"r2scan": 3.46, "hse06": 4.648, "dielectric_dependent_pbe0": 5.117, "dielectric_dependent_pbe0_with_vibrations": 4.815}, "cations": {"Ti": {"anions_around": 5.086, "median_bond_angstrom": 1.899}}, "largest_force_left_ev_angstrom": 0.051, "structure_from_learned_potential": {"lattice_angstrom": [[11.337, 0.0, 0.0], [0.0, 11.337, 0.0], [0.0, 0.0, 11.337]], "sites_fractional": [["O", 0.8486, 0.5703, 0.3586], ["Ti", 0.5916, 0.8813, 0.9213], ["Ti", 0.987, 0.7225, 0.8316], ["O", 0.5294, 0.3084, 0.9897], ["Ti", 0.2678, 0.8045, 0.7754], ["Ti", 0.2203, 0.2736, 0.6467], ["O", 0.1066, 0.9444, 0.2975], ["O", 0.3671, 0.1359, 0.9437], ["O", 0.58, 0.5597, 0.2903], ["O", 0.3306, 0.5162, 0.3241], ["O", 0.1243, 0.104, 0.9529], ["O", 0.9327, 0.1382, 0.8039], ["O", 0.7708, 0.896, 0.7009], ["Ti", 0.6646, 0.5482, 0.1572], ["O", 0.3631, 0.4947, 0.879], ["Ti", 0.7432, 0.9463, 0.5366], ["Ti", 0.8597, 0.64, 0.5028], ["Ti", 0.2527, 0.4472, 0.1803], ["Ti", 0.6865, 0.2478, 0.0963], ["Ti", 0.9505, 0.4113, 0.6008], ["O", 0.98, 0.747, 0.4393], ["O", 0.2587, 0.5807, 0.5524], ["O", 0.2911, 0.1189, 0.1611], ["O", 0.6163, 0.4517, 0.8074], ["O", 0.3003, 0.9547, 0.6749], ["Ti", 0.5126, 0.4548, 0.9261], ["Ti", 0.4433, 0.6321, 0.325], ["O", 0.7152, 0.397, 0.1446], ["O", 0.4719, 0.1624, 0.438], ["Ti", 0.9737, 0.8675, 0.3202], ["O", 0.1672, 0.431, 0.0357], ["O", 0.5248, 0.9985, 0.8153], ["O", 0.8715, 0.9301, 0.1949], ["O", 0.0717, 0.5736, 0.8918], ["O", 0.7854, 0.1646, 0.1917], ["Ti", 0.0758, 0.2136, 0.8436], ["O", 0.2577, 0.7262, 0.9243], ["Ti", 0.2525, 0.0209, 0.2951], ["Ti", 0.3399, 0.772, 0.0808], ["O", 0.8534, 0.9483, 0.4091], ["O", 0.7488, 0.685, 0.1442], ["O", 0.7562, 0.3079, 0.702], ["O", 0.6221, 0.7578, 0.8313], ["Ti", 0.1738, 0.9836, 0.5671], ["Ti", 0.4359, 0.6119, 0.6072], ["O", 0.6039, 0.6198, 0.6466], ["O", 0.5843, 0.9362, 0.5195], ["O", 0.5579, 0.558, 0.0386], ["O", 0.9766, 0.3524, 0.74], ["Ti", 0.4241, 0.2175, 0.0844], ["O", 0.8567, 0.6764, 0.7502], ["O", 0.2926, 0.9431, 0.8815], ["O", 0.9981, 0.5789, 0.5838], ["O", 0.2825, 0.6027, 0.1005], ["O", 0.3845, 0.7184, 0.7185], ["Ti", 0.7167, 0.7346, 0.704], ["O", 0.9923, 0.3005, 0.9544], ["Ti", 0.7673, 0.0345, 0.2809], ["Ti", 0.1312, 0.6813, 0.5357], ["O", 0.9836, 0.8843, 0.8226], ["O", 0.1125, 0.5806, 0.3804], ["O", 0.1094, 0.3733, 0.5509], ["Ti", 0.2083, 0.4454, 0.4308], ["O", 0.3883, 0.1974, 0.6789], ["O", 0.2479, 0.8995, 0.1154], ["O", 0.7487, 0.2242, 0.9511], ["O", 0.7272, 0.8951, 0.0036], ["O", 0.1477, 0.1393, 0.6816], ["O", 0.1896, 0.8291, 0.5098], ["O", 0.2163, 0.0789, 0.445], ["Ti", 0.2495, 0.0337, 0.0136], ["Ti", 0.233, 0.5579, 0.9473], ["Ti", 0.4574, 0.2738, 0.5474], ["O", 0.4076, 0.7464, 0.2241], ["O", 0.4565, 0.6891, 0.4723], ["O", 0.3719, 0.3539, 0.1506], ["O", 0.3895, 0.9591, 0.3373], ["O", 0.8008, 0.0819, 0.6206], ["O", 0.7936, 0.5051, 0.5851], ["O", 0.3138, 0.3317, 0.503], ["O", 0.7027, 0.107, 0.4265], ["O", 0.9777, 0.7433, 0.2076], ["O", 0.4718, 0.8337, 0.0132], ["Ti", 0.7609, 0.221, 0.5464], ["Ti", 0.5326, 0.0185, 0.3908], ["Ti", 0.8376, 0.3085, 0.8492], ["Ti", 0.9161, 0.9947, 0.7272], ["O", 0.6211, 0.3143, 0.5369], ["O", 0.1978, 0.3217, 0.7934], ["O", 0.6278, 0.9645, 0.2682], ["O", 0.4747, 0.4495, 0.6091], ["O", 0.1643, 0.3736, 0.2942], ["O", 0.0157, 0.9718, 0.6046], ["Ti", 0.8349, 0.8032, 0.0873], ["Ti", 0.385, 0.0566, 0.7884], ["O", 0.132, 0.7366, 0.7168], ["O", 0.9753, 0.5071, 0.1469], ["Ti", 0.9835, 0.5993, 0.277], ["O", 0.8463, 0.4552, 0.9185], ["Ti", 0.6455, 0.4486, 0.6498], ["Ti", 0.9911, 0.4623, 0.9922], ["O", 0.5496, 0.1646, 0.1568], ["O", 0.9259, 0.7315, 0.9784], ["O", 0.7557, 0.7617, 0.5334], ["O", 0.8872, 0.2973, 0.4979]]}, "structure_after_r2scan": {"lattice_angstrom": [[11.4, -0.126, -0.134], [-0.126, 11.165, 0.147], [-0.134, 0.147, 11.345]], "sites_fractional": [["O", 0.8478, 0.573, 0.3522], ["Ti", 0.597, 0.8802, 0.9149], ["Ti", 0.989, 0.7205, 0.8358], ["O", 0.5241, 0.3132, 0.9944], ["Ti", 0.2702, 0.8027, 0.7719], ["Ti", 0.2154, 0.2765, 0.6506], ["O", 0.107, 0.9519, 0.2937], ["O", 0.3692, 0.1318, 0.9482], ["O", 0.5788, 0.5498, 0.292], ["O", 0.3238, 0.5173, 0.3267], ["O", 0.1235, 0.0987, 0.9569], ["O", 0.9325, 0.1366, 0.8045], ["O", 0.7738, 0.8956, 0.7012], ["Ti", 0.6605, 0.5502, 0.1583], ["O", 0.368, 0.4942, 0.8733], ["Ti", 0.7446, 0.9449, 0.5342], ["Ti", 0.8574, 0.642, 0.4964], ["Ti", 0.2528, 0.4392, 0.1857], ["Ti", 0.6824, 0.2521, 0.09], ["Ti", 0.9354, 0.4098, 0.6096], ["O", 0.9792, 0.7535, 0.4388], ["O", 0.2561, 0.5821, 0.5543], ["O", 0.2918, 0.1129, 0.163], ["O", 0.6226, 0.4413, 0.8072], ["O", 0.2996, 0.9568, 0.6757], ["Ti", 0.5167, 0.4589, 0.922], ["Ti", 0.4456, 0.6269, 0.3246], ["O", 0.7176, 0.4024, 0.139], ["O", 0.4654, 0.1636, 0.436], ["Ti", 0.9715, 0.875, 0.3188], ["O", 0.1717, 0.42, 0.0368], ["O", 0.5257, 0.9996, 0.8141], ["O", 0.8658, 0.9336, 0.1945], ["O", 0.0765, 0.5735, 0.8978], ["O", 0.7834, 0.1672, 0.1838], ["Ti", 0.076, 0.2141, 0.8493], ["O", 0.2681, 0.719, 0.9197], ["Ti", 0.2522, 0.0275, 0.3061], ["Ti", 0.3486, 0.7658, 0.0752], ["O", 0.8517, 0.9546, 0.4065], ["O", 0.7483, 0.6885, 0.144], ["O", 0.78, 0.3214, 0.6915], ["O", 0.6272, 0.7529, 0.8312], ["Ti", 0.1704, 0.9872, 0.5711], ["Ti", 0.432, 0.6131, 0.6048], ["O", 0.6007, 0.6197, 0.6483], ["O", 0.5854, 0.94, 0.5219], ["O", 0.5567, 0.5645, 0.0352], ["O", 0.9871, 0.356, 0.7492], ["Ti", 0.422, 0.2153, 0.0904], ["O", 0.8583, 0.672, 0.753], ["O", 0.2901, 0.9412, 0.8804], ["O", 0.9909, 0.5768, 0.5817], ["O", 0.2897, 0.5942, 0.0987], ["O", 0.387, 0.7218, 0.7136], ["Ti", 0.7194, 0.7312, 0.705], ["O", 0.9893, 0.2935, 0.9615], ["Ti", 0.7611, 0.036, 0.2766], ["Ti", 0.129, 0.6829, 0.5383], ["O", 0.9918, 0.8839, 0.8205], ["O", 0.1082, 0.584, 0.383], ["O", 0.1035, 0.3735, 0.5568], ["Ti", 0.1982, 0.4443, 0.4348], ["O", 0.3854, 0.1971, 0.6811], ["O", 0.2501, 0.8844, 0.107], ["O", 0.7403, 0.2286, 0.9446], ["O", 0.7343, 0.9007, 0.9959], ["O", 0.1442, 0.1379, 0.6863], ["O", 0.1876, 0.8338, 0.5108], ["O", 0.2149, 0.0876, 0.4506], ["Ti", 0.2498, 0.0261, 0.015], ["Ti", 0.2394, 0.5499, 0.9468], ["Ti", 0.4506, 0.2723, 0.5477], ["O", 0.4199, 0.7432, 0.2199], ["O", 0.4577, 0.6902, 0.4691], ["O", 0.3731, 0.3469, 0.1664], ["O", 0.3843, 0.9542, 0.3454], ["O", 0.8025, 0.0847, 0.6152], ["O", 0.7835, 0.5119, 0.578], ["O", 0.3063, 0.3325, 0.5063], ["O", 0.7002, 0.1149, 0.4174], ["O", 0.978, 0.7512, 0.2068], ["O", 0.4786, 0.8349, 0.0079], ["Ti", 0.7592, 0.2223, 0.537], ["Ti", 0.5294, 0.0197, 0.3907], ["Ti", 0.8433, 0.3095, 0.8506], ["Ti", 0.9189, 0.9947, 0.725], ["O", 0.6163, 0.3067, 0.55], ["O", 0.202, 0.3191, 0.7998], ["O", 0.6211, 0.9622, 0.2707], ["O", 0.4734, 0.4485, 0.6049], ["O", 0.1579, 0.3701, 0.2982], ["O", 0.0117, 0.9715, 0.6], ["Ti", 0.8377, 0.8063, 0.084], ["Ti", 0.3849, 0.0575, 0.7926], ["O", 0.1325, 0.7324, 0.7156], ["O", 0.9836, 0.5071, 0.1484], ["Ti", 0.9833, 0.6022, 0.2747], ["O", 0.8539, 0.457, 0.9183], ["Ti", 0.6424, 0.4493, 0.6495], ["Ti", 0.9967, 0.4583, 0.9968], ["O", 0.5503, 0.1641, 0.16], ["O", 0.9267, 0.7301, 0.9795], ["O", 0.7564, 0.7642, 0.5328], ["O", 0.8851, 0.3044, 0.4909]]}, "run_times": ["r²SCAN and HSE06 on the channel's crystal in our DFT code (4 atoms): 11 s on 16 vCPUs (Intel Xeon).", "melt and quench of the insulator on the channel with PET-MAD, 10 runs (285 atoms): 638 to 1,809 s each on 16 vCPUs (AMD EPYC, Intel Xeon).", "r²SCAN relaxation of the stack in our DFT code, 10 runs (375 atoms): 425 to 1,626 s each on 16 vCPUs (AMD EPYC, Intel Xeon).", "melt, quench and vibrations of the glass with PET-MAD, on its energy's gradient, 6 runs (105 atoms): 2,261 to 3,244 s each on 4 vCPUs (Intel Xeon).", "r²SCAN relaxation of the glass in our DFT code, 6 runs (105 atoms): 160 to 539 s each on 16 vCPUs (AMD EPYC).", "levels of the glass in our DFT code, once with HSE06 and twice with dielectric-dependent PBE0, 6 runs (105 atoms): 272 to 1,364 s each on 16 vCPUs (AMD EPYC, Intel Xeon)."]}